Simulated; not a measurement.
{"property": "capture of carriers at a defect's level", "host": "Hf₀.₅Zr₀.₅O₂ in hafnia's polar orthorhombic form, with Hf and Zr in alternate (001) planes", "formula": "HfZrO4", "space_group": "Pc", "defect": "C on a site of O", "symbol": "C_O", "level": "(-1/-2)", "series": ["Capture at the levels of C_O in Hf₀.₅Zr₀.₅O₂ in hafnia's polar orthorhombic form, with Hf and Zr in alternate (001) planes", "Capture at the (-1/-2) level of C_O in Hf₀.₅Zr₀.₅O₂ in hafnia's polar orthorhombic form, with Hf and Zr in alternate (001) planes, alone and with a neighbouring defect", "Capture at the (-1/-2) level of defects on a site of O in Hf₀.₅Zr₀.₅O₂ in hafnia's polar orthorhombic form, with Hf and Zr in alternate (001) planes", "Capture at the (-1/-2) level of C on an anion's site, in several hosts"], "method": "Every value is calculated by DFT, and not measured, in our plane-wave PAW DFT code. Each is under its method's name: the screened hybrid HSE06; DD-r²SCAN, which is r²SCAN with a share of 1/ε∞ = 0.205 of unscreened exact exchange; the middle-range hybrid HISS; or plain r²SCAN, whose gap is too narrow. The cell has 144 sites, on r²SCAN's lattice, with one mean-value k-point and smooth cutoffs centred on 510 eV (HSE06 and HISS) and 540 eV (DD-r²SCAN and r²SCAN). Each charge's start came from a search of many sites, shapes and spins in r²SCAN and HSE06, on an earlier build. HSE06 relaxed those starts. To find two states that a downhill path joins, one charge's structure is then given the other charge and relaxed. Each method relaxed both states at those spins, and followed each along the line through the minima, with closed shells kept unpolarised. Lower electronic states were searched for at both minima's structures, and not at the other points. The points take a looser SCF tolerance than the default, which moved a test's energy by under 0.2 meV. Where the carrier leaves its orbital on the defect, the difference of the two curves is extended as a straight line. Levels have Kumagai and Oba's correction (Phys. Rev. B 89, 195205), and count from that method's own band edges. The ions beyond the cell are added, as a second vibration that a point charge displaces, to the relaxation energies, Huang–Rhys factors, light, barriers and cross-sections. Cross-sections follow Alkauskas, Yan and Van de Walle (Phys. Rev. B 90, 075202), on each method's anharmonic curves. All take HSE06's electron–phonon coupling with the bands within 26 meV of the edge, uncorrected for the cell's charge, and a point charge's Sommerfeld factor at HSE06's harmonic mean mass. That analysis is by our own code. There is no spin–orbit coupling, dispersion term, vibrational entropy or narrowing of the gap by vibrations.", "lab_check": {"result": "This kind missed most of the marks that were set before it was compared with measurements. Only its levels passed. The figures are HSE06's, mostly for Si, Ge and GaN, and no gate oxide or silicon nitride was checked.", "levels": "Passed in HSE06 and DD-r²SCAN, and missed in the other two. 55 of 57 were found, and missed by 0.13 eV on average (10% of the gap), and by up to 0.67. DD-r²SCAN's missed by 0.13, HISS's by 0.18 and r²SCAN's by 0.28. Differences within a host missed by 0.14 eV, which is 90% of their mean size, though those over 0.2 eV had the right sign in 93% of pairs. The only three in oxides (Ga₂O₃ and ZnO) were all about 0.4 eV too shallow (34 to 71% of their depth). HSE06's gaps of GaN and AlN are 8% too narrow, and the other hybrids' 5 to 16% too wide. Oxides' gaps may be further off.", "relaxation_energies": "Missed. 20 were too large by 0.17 eV on average (53% of the measured mean), as an offset and not a factor, and the other hybrids' were larger still. In GaN about 0.07 eV of that comes from how the measured ones are defined. Changes within a host were good to 28%, and those over 0.1 eV had the right sign in 96% of pairs. Ten phonon energies were 37% too low, largely as they leave out the ions beyond the cell.", "light": "Missed. All 16 energies were too low, by 0.45 eV on average (17%; DD-r²SCAN's missed by 12% and HISS's by 11%) and by up to 1.3 in ZnO, though changes over 0.2 eV within a host all had the right sign. Ten widths in GaN were within 11% on average, but their order was unreliable.", "cross_sections": "Missed badly. 30 of 44 got a value. The 16 that release under three times their relaxation energy were off by a median factor of 10, and by up to 10⁵. The other 14 were off by a median factor of about 6,000, and by up to 10¹⁰ or more, nearly all too low, as were all 7 at attractive centres.", "barriers": "Missed. The cross-sections' own had a value for only 11, which missed by 0.02 eV on average, or as much as their size. Of the 16 classical barriers on the curves, 8 were under 0.1 eV, and the rest were 0.12 to 2.3 eV. So a high barrier or a small cross-section here doesn't show that the real capture is slow."}, "known_error": "A random sample, of 69 levels of 25 defects, was repeated in HSE06 in a cell about twice as large, at one k-point. In gaps over 2 eV the levels moved by 0.3% of the gap on average, the relaxation energies by 1.5% of their mean and the barriers by 5% of theirs. In narrower gaps those were 1.3%, 7% and 27%, the last mostly in a few cases. Cross-sections typically moved under twofold, but at worst by over 10⁵ (in Ge). By the later, fuller set of those repeats, about one in nine distances between the minima, and one in seven Huang–Rhys factors, moved by 10% or more. Searching 26 crossings in all coordinates changed their barriers by about 20% of their mean, and lowered 5 by over 0.1 eV. In a small cell, VASP's HSE06 repeated 172 sums of the two relaxation energies to 0.3% of their mean in the wider gaps, and to 0.5% in the narrower. In one more it ended in another electronic state, and was 55% higher. A barrier that rests on an extended curve is rough. Searching 61 defects again, with three times the random moves, found a lower state at 7 of their 183 stable charges (4%).", "definitions": "Q is the mass-weighted distance along the straight line from the higher charge's minimum (x = 0) to the lower's (x = 1). A charge's relaxation energy is its energy at the other's structure above its own minimum. Its phonon energy is from the cell's curvature along Q about that minimum, and its Huang–Rhys factor counts the phonons in its relaxation. A barrier on the curves is the least classical energy at which the two states meet, with the carrier at its band's edge. Tunnelling or a crossing off the line can make a real activation energy far lower, and a repulsive centre's field adds to it. Marcus's is (released − λ)²/4λ, for the mean relaxation energy λ, where the two are within twofold. A capture is inverted if it releases more than the final charge's relaxation energy. Light's energies are vertical ones, between the level and that band's edge. They're given where they lie in the gap and both charges keep the carrier on the defect, and don't show that it glows. A width is at half height, for a Gaussian. It takes one vibration along the line for all those in the cell, and so is narrower than they would give wherever soft and stiff ones both take part. A cross-section is for direct capture by many phonons alone, into one final structure, and is the coefficient over √(3kT/m), with the density-of-states mass. It leaves out capture through excited or hydrogen-like states, other vibrations, Auger capture and light, so a real one can be far larger. The carrier is taken to be in its band, though many oxides trap holes by themselves. A host's atom between the sites, with an empty site beside it, has sometimes just swung aside by about 1 Å, with its bonds whole. A small v is a vacancy.", "notes_with_values_in_HSE06_unless_they_name_another_method": ["In this host HSE06 traps a hole with no defect, about 0.35 eV from its band's edge. So a defect binds one only by as much as its level is deeper than that."], "band_gap_eV": {"HSE06": 5.62, "DD-r²SCAN": 6.33, "HISS": 6.49, "r²SCAN": 4.47}, "level_above_valence_band_eV": {"HSE06": 2.92, "DD-r²SCAN": 3.38, "HISS": 3.63, "r²SCAN": 2.22}, "distance_between_the_minima_u½Å": {"HSE06": 2.64, "DD-r²SCAN": 2.62, "HISS": 2.63, "r²SCAN": 2.57}, "longest_move_of_an_atom_Å": {"HSE06": 0.11, "DD-r²SCAN": 0.11, "HISS": 0.11, "r²SCAN": 0.1}, "part_of_each_relaxation_energy_from_ions_beyond_the_cell_eV": 0.29, "states": [{"charge": -1, "net_spin_μB": 1, "structure_in_HSE06": "One C lies on a 4-fold site of O, with 2 Hf at 2.14 to 2.23 Å, 2 Zr at 2.19 to 2.21 Å and 5 O at 2.54 to 2.78 Å.", "relaxation_energy_eV": {"HSE06": 1.01, "DD-r²SCAN": 1.04, "HISS": 1.09, "r²SCAN": 0.94}, "phonon_energy_meV": {"HSE06": 30, "DD-r²SCAN": 30, "HISS": 31, "r²SCAN": 29}, "Huang_Rhys_factor": {"HSE06": 28.0, "DD-r²SCAN": 28.0, "HISS": 29.0, "r²SCAN": 26.0}}, {"charge": -2, "net_spin_μB": 0, "structure_in_HSE06": "One C lies on a 4-fold site of O, with 2 Zr at 2.09 to 2.13 Å, 2 Hf at 2.10 to 2.14 Å and 3 O at 2.63 to 2.65 Å.", "relaxation_energy_eV": {"HSE06": 1.05, "DD-r²SCAN": 1.07, "HISS": 1.12, "r²SCAN": 0.97}, "phonon_energy_meV": {"HSE06": 31, "DD-r²SCAN": 31, "HISS": 32, "r²SCAN": 30}, "Huang_Rhys_factor": {"HSE06": 28.0, "DD-r²SCAN": 28.0, "HISS": 29.0, "r²SCAN": 26.0}}], "electron_capture": {"reaction": "C_O(-1) + e⁻ → C_O(-2)", "centre": "repulsive", "energy_released_eV": {"HSE06": 2.7, "DD-r²SCAN": 2.95, "HISS": 2.86, "r²SCAN": 2.25}, "Marcus's_barrier_eV": {"HSE06": 0.68, "DD-r²SCAN": 0.86, "HISS": 0.7, "r²SCAN": 0.44}, "emitted_light_eV": {"HSE06": 1.65, "DD-r²SCAN": 1.89, "HISS": 1.74, "r²SCAN": 1.28}, "its_width_at_0_K_eV": {"HSE06": 0.51, "DD-r²SCAN": 0.51, "HISS": 0.52, "r²SCAN": 0.49}, "absorbed_light_that_frees_the_carrier_eV": {"HSE06": 3.71, "DD-r²SCAN": 3.99, "HISS": 3.95, "r²SCAN": 3.19}, "direct_multiphonon_cross_section_at_300_K_cm²": {"HSE06": 1.1e-23, "DD-r²SCAN": "under 1e-24", "HISS": 5.1e-24, "r²SCAN": 2e-21}, "in_HSE06": {"coupling_eV_per_u½Å": 0.011, "coupling_taken_at": "C_O(-2)", "Sommerfeld_factor_at_300_K": 0.015, "coefficient_at_300_K_cm³_per_s": 9.8e-17, "cross_section_cm²": {"150 K": "under 1e-24", "450 K": 2.6e-22}, "its_activation_energy_near_300_K_eV": 0.19}}, "hole_capture": {"reaction": "C_O(-2) + h⁺ → C_O(-1)", "centre": "attractive", "energy_released_eV": {"HSE06": 2.92, "DD-r²SCAN": 3.38, "HISS": 3.63, "r²SCAN": 2.22}, "barrier_rests_on_an_extended_curve_in": "HSE06, DD-r²SCAN, HISS and r²SCAN", "Marcus's_barrier_eV": {"HSE06": 0.87, "DD-r²SCAN": 1.28, "HISS": 1.44, "r²SCAN": 0.42}, "emitted_light_eV": {"HSE06": 1.9, "DD-r²SCAN": 2.34, "HISS": 2.54, "r²SCAN": 1.28}, "its_width_at_0_K_eV": {"HSE06": 0.49, "DD-r²SCAN": 0.5, "HISS": 0.51, "r²SCAN": 0.48}, "absorbed_light_that_frees_the_carrier_eV": {"HSE06": 3.96, "DD-r²SCAN": 4.44, "HISS": 4.75, "r²SCAN": 3.19}, "doubts_on_the_cross_section": "An attractive centre often captures much faster through its hydrogen-like states.", "direct_multiphonon_cross_section_at_300_K_cm²": {"HSE06": 3.3e-23, "DD-r²SCAN": "under 1e-24", "HISS": "under 1e-24", "r²SCAN": 5.2e-19}, "in_HSE06": {"coupling_eV_per_u½Å": 0.0064, "coupling_taken_at": "C_O(-1)", "Sommerfeld_factor_at_300_K": 18.0, "coefficient_at_300_K_cm³_per_s": 2.5e-16, "cross_section_cm²": {"150 K": 3e-24, "450 K": 5.2e-22}, "its_activation_energy_near_300_K_eV": 0.15}}, "agreement_between_methods": {"the_level_lies": {"in the gap's upper half": "HSE06, DD-r²SCAN and HISS", "in the gap's lower half": "r²SCAN"}, "the_lower_barrier_on_the_curves_is": {"the electron's": "HSE06, DD-r²SCAN, HISS and r²SCAN"}, "the_electron's_capture_is": {"inverted": "HSE06, DD-r²SCAN, HISS and r²SCAN"}, "the_hole's_capture_is": {"inverted": "HSE06, DD-r²SCAN, HISS and r²SCAN"}, "range_of_λ_among_the_hybrids_as_percent_of_its_mean": 7}, "atoms_in_HSE06": {"orbital_that_takes_the_carrier": "By Löwdin's projections at x = 0.5 and one k-point, which can make like atoms differ, it has 50% on C1 (mostly p), 12% on Zr1 (mostly d), 6% on Hf2 (mostly d) and 6% on Zr2 (mostly d), and 2% on the half of the atoms that is furthest from the defect.", "bonds_and_near_distances_that_change_most_Å_from_-1_to_-2": ["Zr1–C1 2.188 → 2.088", "Hf2–C1 2.235 → 2.142", "O7–Hf2 2.081 → 2.163", "Zr2–C1 2.208 → 2.128", "Hf1–O6 2.174 → 2.251", "Zr2–O5 2.146 → 2.221"], "columns": "atom | place at x = 0, in Å from the defect's middle | move to x = 1, in Å | moments at x = 0 and 1, in μB | Bader charges likewise", "nearest_atoms": ["C1 | 0.00 0.00 0.00 | -0.01 0.07 0.01 | 0.52 0.00 | -1.55 -1.89", "Zr2 | -1.59 -0.91 1.23 | 0.09 0.06 -0.01 | 0.05 0.00 | 2.63 2.57", "Hf2 | -1.20 1.44 -1.21 | 0.04 -0.07 -0.02 | 0.08 0.00 | 2.69 2.65", "O1 | -0.16 0.09 -2.53 | 0.00 0.01 -0.10 | 0.06 0.00 | -1.38 -1.39", "O2 | -0.16 0.07 2.54 | -0.02 0.01 0.10 | 0.05 0.00 | -1.38 -1.38", "O3 | -0.68 2.54 0.51 | 0.01 0.03 -0.03 | 0.00 0.00 | -1.36 -1.36", "O4 | -2.69 0.49 -0.02 | -0.01 0.02 -0.01 | 0.01 0.00 | -1.39 -1.39", "O5 | -3.34 -1.92 0.51 | 0.03 0.00 -0.01 | 0.00 0.00 | -1.37 -1.38", "O6 | 3.21 -1.95 -2.04 | -0.02 0.00 -0.01 | 0.00 0.00 | -1.38 -1.38", "O7 | -2.12 3.14 -2.00 | -0.01 0.01 -0.01 | 0.01 0.00 | -1.38 -1.39"]}, "curves_in_HSE06": {"columns": "x | Q in u½Å | the cell's energy in eV above its own minimum, of C_O(-1) | of C_O(-2). Brackets mark a point that the curve leaves out, as one charge's electrons are changing their state there or before it, and a dash one that wasn't obtained.", "points": ["-1.91 | -5.04 | 2.595 | (5.668)", "-1.40 | -3.68 | 1.397 | 4.041", "-0.91 | -2.40 | 0.598 | 2.652", "-0.44 | -1.16 | 0.139 | 1.540", "0.00 | 0.00 | 0.000 | 0.760", "0.25 | 0.66 | 0.046 | 0.433", "0.50 | 1.32 | 0.182 | 0.194", "0.75 | 1.98 | 0.410 | 0.049", "1.00 | 2.64 | 0.727 | 0.000", "1.42 | 3.75 | (1.412) | 0.145", "1.86 | 4.90 | – | 0.607", "2.30 | 6.06 | – | 1.407", "2.75 | 7.25 | – | 2.607"]}, "host_crystal": {"primitive_cell_Å": ["0.0000 5.0511 0.0000", "-0.0077 0.0000 5.0781", "5.2654 0.0000 -0.0080"], "supercell_matrix": [[-2, 1, -1], [1, -2, -1], [-1, -2, 1]], "nearest_image_Å": 12.5, "means_over_directions_in_r²SCAN": {"optical_permittivity": 4.88, "static_permittivity": 23.6, "mean_longitudinal_optical_phonon_meV": 83}, "masses_of_one_band_and_valley_in_HSE06": {"electron": {"density_of_states": 1.8, "harmonic_mean": 1.8}, "hole": {"density_of_states": 2.5, "harmonic_mean": 1.7}}}, "notes_on_the_results": {"notes_with_values_in_HSE06_unless_they_name_another_method": ["C_O(-1) is never the lowest charge (a negative U), by at least 0.13 eV: +2 and -2 are equal at 3.04 eV from the valence band's edge."]}, "run_times": ["HSE06 relaxation and search for lower electronic states in our DFT code, 3 runs (144 atoms): 30 to 36 s each on one H100.", "HSE06 in our DFT code: both charges' relaxations, the points of both curves, and the searches for lower electronic states (144 atoms): 233 s on one H100.", "HSE06 relaxation of the perfect supercell, and band edges in the primitive cell, in our DFT code (144 atoms): 24 s on one H200.", "HSE06 electron–phonon couplings with the band edges in our DFT code (144 atoms): 163 s on one H100.", "DD-r²SCAN in our DFT code: both charges' relaxations, the points of both curves, and the searches for lower electronic states (144 atoms): 315 s on one H100.", "DD-r²SCAN relaxation of the perfect supercell, and band edges in the primitive cell, in our DFT code (144 atoms): 24 s on one H200.", "HISS in our DFT code: both charges' relaxations, the points of both curves, and the searches for lower electronic states (144 atoms): 293 s on one H100.", "HISS relaxation of the perfect supercell, and band edges in the primitive cell, in our DFT code (144 atoms): 34 s on one H200.", "r²SCAN in our DFT code: both charges' relaxations, the points of both curves, and the searches for lower electronic states (144 atoms): 1,147 s on 32 vCPUs (AMD EPYC 9755).", "r²SCAN relaxation of the perfect supercell, and band edges in the primitive cell, in our DFT code (144 atoms): 17 s on 32 vCPUs (AMD EPYC)."]}